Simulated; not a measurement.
{"material": "monolayer GeSe on Cu(111)", "family": "contacts to monolayer semiconductors", "design": {"channel": "GeSe", "contact": "Cu", "face": null}, "system": "monolayer GeSe on Cu(111)", "channel": "GeSe", "contact": "Cu", "contact_structure": "fcc", "contact_face": "(111)", "method": "One unstrained sheet on a slab of the contact, relaxed in r²SCAN+rVV10 by our DFT code, with 0.1 eV of Gaussian smearing, from a structure that the learned potential PET-MAD had chosen and relaxed. The free sheet's HSE06 band edges, with spin–orbit shifts from r²SCAN in VASP, are placed by the electrostatic potential at the sheet's innermost atoms. The values are the cells' weighted mean.", "check_against_measurements": {"summary": "Against published spectra of 18 monolayers on clean conductors (such as those of Bruix et al.), hole barriers were 0.20 eV off (root mean square, and 0.64 at worst), and the change from one channel to another 0.13 eV off, while three monolayer transistors' electron barriers (Xing et al. and Liu et al.) were 0.16 to 0.63 eV under the calculated ones. The change from one contact to another is much less sure: in those spectra it was 0.23 eV off, no better than predicting no change (0.20), and in devices, mostly of thicker flakes that were calculated as one sheet, it was 0.34 eV off against 0.42, a gain that rests on one laboratory's series, with only 5 of 14 large calculated changes measured at half their size or more. One more measured contact gave no result, as its relaxation didn't settle. A later comparison, with one spectrum each of MoSSe, WSSe, PtTe₂, phosphorene, arsenene and PbI₂ (such as that of Sakano et al.), was worse: their hole barriers were 0.38 eV off (0.73 for phosphorene), and a change of channel 0.41 eV, against 0.73 for predicting none. Beyond those, only the dichalcogenides of Mo and W, PtSe₂, InSe and GaSe were compared. The other properties, the metallic compounds and most of the other contacts weren't.", "properties": {"electron barrier": {"bar": "missed, with an error of 0.23 eV in a change of contact in spectra, against 0.20 for predicting no change, though it met the bar in devices and, over all the spectra, for a change of channel", "least_change_taken_as_resolved": "0.45 eV"}, "hole barrier": {"bar": "missed, with an error of 0.23 eV in a change of contact in spectra, against 0.20 for predicting no change, though it met the bar in devices and, over all the spectra, for a change of channel", "least_change_taken_as_resolved": "0.45 eV"}}, "failed": {"a barrier's change between two contacts, against spectra": "an error in a change of 0.23 eV, against a bar of 0.40 and 0.20 for predicting no change, though it beat that against devices"}}, "limits": "This is an ideal, clean and static contact to an undoped sheet, unlike a metal that is evaporated straight onto one. The free sheet's edges are moved rigidly, which leaves out the contact's screening of the gap and the mixing of their states. Barriers read from transistors can be far lower. Only pure Fe, Co and Ni have spin, and no charge density wave is looked for, though a contact's free top layer can relax into one. The sheet can shift one thin slab's work function by up to about 0.3 eV.", "caution": "Some of these results are doubtful; see the notes after them.", "definitions": "The electron barrier is the sheet's conduction edge less the Fermi level, and the hole barrier the Fermi level less its valence edge. The spacing is between the two facing planes of atoms. The work of separation parts the two without letting either relax.", "free_sheet": {"structure": "puckered", "lattice_A": [3.768, 4.628], "ionisation_energy_eV": 5.114, "electron_affinity_eV": 3.244}, "values": {"electron_barrier_eV": 0.92, "hole_barrier_eV": 0.95, "work_function_of_slab_underside_eV": 5.001, "vacuum_level_change_on_adding_sheet_eV": -0.494, "rigid_work_of_separation_J_per_m2": 1.188, "spacing_between_outer_planes_A": 2.435}, "cells": [{"contact_thickness": "5 planes", "contact_strains": [0.0195, -0.0414], "area_A2": 69.76, "weight": 0.5, "values": {"electron_barrier_eV": 0.918, "hole_barrier_eV": 0.953, "work_function_of_slab_underside_eV": 4.998, "vacuum_level_change_on_adding_sheet_eV": -0.495, "rigid_work_of_separation_J_per_m2": 1.2, "spacing_between_outer_planes_A": 2.435}, "largest_force_eV_per_A": 0.029, "structure_from_learned_potential": {"cell_A": [[7.537, 4.628, 0.0], [-7.537, 4.628, 0.0], [0.0, 0.0, 27.383]], "symbols": ["Ge", "Ge", "Se", "Se", "Ge", "Ge", "Se", "Se", "Ge", "Ge", "Se", "Se", "Ge", "Ge", "Se", "Se", "Cu", "Cu", "Cu", "Cu", "Cu", "Cu", "Cu", "Cu", "Cu", "Cu", "Cu", "Cu", "Cu", "Cu", "Cu", "Cu", "Cu", "Cu", "Cu", "Cu", "Cu", "Cu", "Cu", "Cu", "Cu", "Cu", "Cu", "Cu", "Cu", "Cu", "Cu", "Cu", "Cu", "Cu", "Cu", "Cu", "Cu", "Cu", "Cu", "Cu", "Cu", "Cu", "Cu", "Cu", "Cu", "Cu", "Cu", "Cu", "Cu", "Cu", "Cu", "Cu", "Cu", "Cu", "Cu", "Cu", "Cu", "Cu", "Cu", "Cu", "Cu", "Cu", "Cu", "Cu", "Cu"], "positions_A": [[-4.36, 12.658, 17.499], [-2.475, 15.009, 20.341], [-4.346, 13.326, 20.06], [-2.469, 15.576, 17.784], [-0.541, 8.038, 17.448], [1.286, 10.333, 20.383], [-0.584, 8.675, 20.078], [1.261, 11.011, 17.88], [-0.603, 12.741, 17.518], [1.284, 15.002, 20.341], [-0.599, 13.343, 20.13], [1.321, 15.543, 17.779], [3.16, 12.646, 17.586], [5.086, 14.979, 20.351], [3.185, 13.329, 20.113], [5.074, 15.591, 17.804], [-0.072, -0.068, 15.281], [1.663, 1.717, 15.297], [-0.647, 2.45, 15.184], [-2.979, 3.161, 15.242], [-5.261, 3.893, 15.248], [3.404, 3.547, 15.216], [1.087, 4.216, 15.25], [-1.217, 4.905, 15.315], [-3.523, 5.668, 15.287], [5.153, 5.322, 15.339], [2.815, 5.999, 15.24], [0.517, 6.705, 15.257], [-1.809, 7.432, 15.241], [-0.386, 7.832, 13.201], [-6.184, 4.984, 13.201], [-0.966, 1.068, 13.201], [4.251, 6.408, 13.201], [1.932, 7.12, 13.201], [3.092, 2.136, 13.201], [0.773, 2.848, 13.201], [-1.546, 3.56, 13.201], [-3.865, 4.272, 13.201], [4.831, 3.916, 13.201], [2.512, 4.628, 13.201], [0.193, 5.34, 13.201], [-2.126, 6.052, 13.201], [-0.773, 6.408, 11.134], [0.966, 8.188, 11.134], [6.184, 4.272, 11.134], [3.865, 4.984, 11.134], [1.546, 5.696, 11.134], [-4.831, 5.34, 11.134], [0.386, 1.424, 11.134], [-1.932, 2.136, 11.134], [-4.251, 2.848, 11.134], [-3.092, 7.12, 11.134], [2.126, 3.204, 11.134], [-0.193, 3.916, 11.134], [-2.512, 4.628, 11.134], [-1.16, 4.984, 9.064], [0.58, 6.764, 9.064], [-1.739, 7.476, 9.064], [3.478, 3.56, 9.064], [1.16, 4.272, 9.064], [-5.218, 3.916, 9.064], [0.0, 0.0, 9.064], [5.218, 5.34, 9.064], [2.899, 6.052, 9.064], [-3.478, 5.696, 9.064], [1.739, 1.78, 9.064], [-0.58, 2.492, 9.064], [-2.899, 3.204, 9.064], [-1.546, 3.56, 7.0], [0.193, 5.34, 7.0], [-2.126, 6.052, 7.0], [3.092, 2.136, 7.0], [0.773, 2.848, 7.0], [1.932, 7.12, 7.0], [-0.386, 7.832, 7.0], [4.831, 3.916, 7.0], [2.512, 4.628, 7.0], [-3.865, 4.272, 7.0], [-6.184, 4.984, 7.0], [-0.966, 1.068, 7.0], [4.251, 6.408, 7.0]]}, "structure_after_dft": {"cell_A": [[7.537, 4.628, 0.0], [-7.537, 4.628, 0.0], [0.0, 0.0, 27.383]], "symbols": ["Ge", "Ge", "Se", "Se", "Ge", "Ge", "Se", "Se", "Ge", "Ge", "Se", "Se", "Ge", "Ge", "Se", "Se", "Cu", "Cu", "Cu", "Cu", "Cu", "Cu", "Cu", "Cu", "Cu", "Cu", "Cu", "Cu", "Cu", "Cu", "Cu", "Cu", "Cu", "Cu", "Cu", "Cu", "Cu", "Cu", "Cu", "Cu", "Cu", "Cu", "Cu", "Cu", "Cu", "Cu", "Cu", "Cu", "Cu", "Cu", "Cu", "Cu", "Cu", "Cu", "Cu", "Cu", "Cu", "Cu", "Cu", "Cu", "Cu", "Cu", "Cu", "Cu", "Cu", "Cu", "Cu", "Cu", "Cu", "Cu", "Cu", "Cu", "Cu", "Cu", "Cu", "Cu", "Cu", "Cu", "Cu", "Cu", "Cu"], "positions_A": [[-4.395, 12.67, 17.529], [-2.467, 15.023, 20.374], [-4.351, 13.348, 20.12], [-2.453, 15.555, 17.792], [-0.531, 8.053, 17.469], [1.285, 10.373, 20.404], [-0.599, 8.725, 20.149], [1.277, 11.005, 17.859], [-0.555, 12.79, 17.582], [1.297, 15.034, 20.392], [-0.582, 13.353, 20.212], [1.315, 15.527, 17.806], [3.188, 12.654, 17.62], [5.089, 15.041, 20.366], [3.197, 13.37, 20.181], [5.09, 15.645, 17.777], [-0.076, -0.071, 15.253], [1.658, 1.726, 15.277], [-0.652, 2.45, 15.196], [-2.98, 3.154, 15.222], [-5.269, 3.885, 15.237], [3.4, 3.533, 15.218], [1.081, 4.214, 15.231], [-1.223, 4.908, 15.276], [-3.529, 5.664, 15.266], [5.146, 5.316, 15.304], [2.813, 6.0, 15.215], [0.518, 6.708, 15.246], [-1.809, 7.428, 15.234], [-0.386, 7.832, 13.19], [-6.184, 4.984, 13.19], [-0.966, 1.068, 13.19], [4.251, 6.408, 13.19], [1.932, 7.12, 13.19], [3.092, 2.136, 13.19], [0.773, 2.848, 13.19], [-1.546, 3.56, 13.19], [-3.865, 4.272, 13.19], [4.831, 3.916, 13.19], [2.512, 4.628, 13.19], [0.193, 5.34, 13.19], [-2.126, 6.052, 13.19], [-0.773, 6.408, 11.126], [0.966, 8.188, 11.126], [6.184, 4.272, 11.126], [3.865, 4.984, 11.126], [1.546, 5.696, 11.126], [-4.831, 5.34, 11.126], [0.386, 1.424, 11.126], [-1.932, 2.136, 11.126], [-4.251, 2.848, 11.126], [-3.092, 7.12, 11.126], [2.126, 3.204, 11.126], [-0.193, 3.916, 11.126], [-2.512, 4.628, 11.126], [-1.16, 4.984, 9.061], [0.58, 6.764, 9.061], [-1.739, 7.476, 9.061], [3.478, 3.56, 9.061], [1.16, 4.272, 9.061], [-5.218, 3.916, 9.061], [0.0, 0.0, 9.061], [5.218, 5.34, 9.061], [2.899, 6.052, 9.061], [-3.478, 5.696, 9.061], [1.739, 1.78, 9.061], [-0.58, 2.492, 9.061], [-2.899, 3.204, 9.061], [-1.546, 3.56, 7.007], [0.193, 5.34, 7.007], [-2.126, 6.052, 7.007], [3.092, 2.136, 7.007], [0.773, 2.848, 7.007], [1.932, 7.12, 7.007], [-0.386, 7.832, 7.007], [4.831, 3.916, 7.007], [2.512, 4.628, 7.007], [-3.865, 4.272, 7.007], [-6.184, 4.984, 7.007], [-0.966, 1.068, 7.007], [4.251, 6.408, 7.007]]}}, {"contact_thickness": "6 planes", "contact_strains": [0.0195, -0.0414], "area_A2": 69.76, "weight": 0.5, "values": {"electron_barrier_eV": 0.923, "hole_barrier_eV": 0.948, "work_function_of_slab_underside_eV": 5.004, "vacuum_level_change_on_adding_sheet_eV": -0.493, "rigid_work_of_separation_J_per_m2": 1.177, "spacing_between_outer_planes_A": 2.435}, "largest_force_eV_per_A": 0.021, "structure_from_learned_potential": {"cell_A": [[7.537, 4.628, 0.0], [-7.537, 4.628, 0.0], [0.0, 0.0, 29.463]], "symbols": ["Ge", "Ge", "Se", "Se", "Ge", "Ge", "Se", "Se", "Ge", "Ge", "Se", "Se", "Ge", "Ge", "Se", "Se", "Cu", "Cu", "Cu", "Cu", "Cu", "Cu", "Cu", "Cu", "Cu", "Cu", "Cu", "Cu", "Cu", "Cu", "Cu", "Cu", "Cu", "Cu", "Cu", "Cu", "Cu", "Cu", "Cu", "Cu", "Cu", "Cu", "Cu", "Cu", "Cu", "Cu", "Cu", "Cu", "Cu", "Cu", "Cu", "Cu", "Cu", "Cu", "Cu", "Cu", "Cu", "Cu", "Cu", "Cu", "Cu", "Cu", "Cu", "Cu", "Cu", "Cu", "Cu", "Cu", "Cu", "Cu", "Cu", "Cu", "Cu", "Cu", "Cu", "Cu", "Cu", "Cu", "Cu", "Cu", "Cu", "Cu", "Cu", "Cu", "Cu", "Cu", "Cu", "Cu", "Cu", "Cu", "Cu", "Cu", "Cu", "Cu"], "positions_A": [[-4.366, 12.655, 19.581], [-2.481, 15.006, 22.423], [-4.353, 13.324, 22.142], [-2.476, 15.573, 19.866], [-0.547, 8.036, 19.53], [1.28, 10.331, 22.464], [-0.59, 8.673, 22.16], [1.255, 11.008, 19.96], [-0.61, 12.738, 19.6], [1.278, 15.0, 22.423], [-0.605, 13.34, 22.211], [1.315, 15.54, 19.861], [3.154, 12.643, 19.668], [5.079, 14.977, 22.432], [3.178, 13.326, 22.195], [5.067, 15.588, 19.885], [-0.074, -0.068, 17.363], [1.662, 1.716, 17.377], [-0.648, 2.45, 17.264], [-2.979, 3.16, 17.323], [-5.262, 3.893, 17.329], [3.403, 3.546, 17.298], [1.086, 4.216, 17.33], [-1.218, 4.904, 17.396], [-3.524, 5.667, 17.368], [5.152, 5.321, 17.42], [2.814, 5.999, 17.319], [0.516, 6.705, 17.337], [-1.81, 7.431, 17.321], [-0.386, 7.832, 15.28], [-6.184, 4.984, 15.28], [-0.966, 1.068, 15.28], [4.251, 6.408, 15.28], [1.932, 7.12, 15.28], [3.092, 2.136, 15.28], [0.773, 2.848, 15.28], [-1.546, 3.56, 15.28], [-3.865, 4.272, 15.28], [4.831, 3.916, 15.28], [2.512, 4.628, 15.28], [0.193, 5.34, 15.28], [-2.126, 6.052, 15.28], [-0.773, 6.408, 13.211], [0.966, 8.188, 13.211], [6.184, 4.272, 13.211], [3.865, 4.984, 13.211], [1.546, 5.696, 13.211], [-4.831, 5.34, 13.211], [0.386, 1.424, 13.211], [-1.932, 2.136, 13.211], [-4.251, 2.848, 13.211], [-3.092, 7.12, 13.211], [2.126, 3.204, 13.211], [-0.193, 3.916, 13.211], [-2.512, 4.628, 13.211], [-1.16, 4.984, 11.134], [0.58, 6.764, 11.134], [-1.739, 7.476, 11.134], [3.478, 3.56, 11.134], [1.16, 4.272, 11.134], [-5.218, 3.916, 11.134], [0.0, 0.0, 11.134], [5.218, 5.34, 11.134], [2.899, 6.052, 11.134], [-3.478, 5.696, 11.134], [1.739, 1.78, 11.134], [-0.58, 2.492, 11.134], [-2.899, 3.204, 11.134], [-1.546, 3.56, 9.062], [0.193, 5.34, 9.062], [-2.126, 6.052, 9.062], [3.092, 2.136, 9.062], [0.773, 2.848, 9.062], [1.932, 7.12, 9.062], [-0.386, 7.832, 9.062], [4.831, 3.916, 9.062], [2.512, 4.628, 9.062], [-3.865, 4.272, 9.062], [-6.184, 4.984, 9.062], [-0.966, 1.068, 9.062], [4.251, 6.408, 9.062], [-1.932, 2.136, 7.0], [-0.193, 3.916, 7.0], [-2.512, 4.628, 7.0], [-4.831, 5.34, 7.0], [0.386, 1.424, 7.0], [1.546, 5.696, 7.0], [-0.773, 6.408, 7.0], [-3.092, 7.12, 7.0], [2.126, 3.204, 7.0], [-4.251, 2.848, 7.0], [0.966, 8.188, 7.0], [6.184, 4.272, 7.0], [3.865, 4.984, 7.0]]}, "structure_after_dft": {"cell_A": [[7.537, 4.628, 0.0], [-7.537, 4.628, 0.0], [0.0, 0.0, 29.463]], "symbols": ["Ge", "Ge", "Se", "Se", "Ge", "Ge", "Se", "Se", "Ge", "Ge", "Se", "Se", "Ge", "Ge", "Se", "Se", "Cu", "Cu", "Cu", "Cu", "Cu", "Cu", "Cu", "Cu", "Cu", "Cu", "Cu", "Cu", "Cu", "Cu", "Cu", "Cu", "Cu", "Cu", "Cu", "Cu", "Cu", "Cu", "Cu", "Cu", "Cu", "Cu", "Cu", "Cu", "Cu", "Cu", "Cu", "Cu", "Cu", "Cu", "Cu", "Cu", "Cu", "Cu", "Cu", "Cu", "Cu", "Cu", "Cu", "Cu", "Cu", "Cu", "Cu", "Cu", "Cu", "Cu", "Cu", "Cu", "Cu", "Cu", "Cu", "Cu", "Cu", "Cu", "Cu", "Cu", "Cu", "Cu", "Cu", "Cu", "Cu", "Cu", "Cu", "Cu", "Cu", "Cu", "Cu", "Cu", "Cu", "Cu", "Cu", "Cu", "Cu", "Cu"], "positions_A": [[-4.4, 12.65, 19.614], [-2.474, 15.014, 22.459], [-4.357, 13.342, 22.201], [-2.456, 15.556, 19.876], [-0.534, 8.044, 19.561], [1.282, 10.372, 22.488], [-0.598, 8.722, 22.244], [1.276, 11.008, 19.939], [-0.566, 12.783, 19.66], [1.289, 15.024, 22.486], [-0.59, 13.346, 22.301], [1.308, 15.514, 19.896], [3.184, 12.66, 19.71], [5.085, 15.034, 22.456], [3.193, 13.362, 22.277], [5.088, 15.63, 19.865], [-0.065, -0.07, 17.341], [1.668, 1.727, 17.362], [-0.64, 2.454, 17.281], [-2.971, 3.159, 17.312], [-5.259, 3.889, 17.323], [3.412, 3.536, 17.304], [1.093, 4.218, 17.318], [-1.213, 4.908, 17.361], [-3.518, 5.669, 17.351], [5.158, 5.319, 17.391], [2.825, 6.004, 17.299], [0.528, 6.707, 17.334], [-1.798, 7.431, 17.317], [-0.386, 7.832, 15.27], [-6.184, 4.984, 15.27], [-0.966, 1.068, 15.27], [4.251, 6.408, 15.27], [1.932, 7.12, 15.27], [3.092, 2.136, 15.27], [0.773, 2.848, 15.27], [-1.546, 3.56, 15.27], [-3.865, 4.272, 15.27], [4.831, 3.916, 15.27], [2.512, 4.628, 15.27], [0.193, 5.34, 15.27], [-2.126, 6.052, 15.27], [-0.773, 6.408, 13.201], [0.966, 8.188, 13.201], [6.184, 4.272, 13.201], [3.865, 4.984, 13.201], [1.546, 5.696, 13.201], [-4.831, 5.34, 13.201], [0.386, 1.424, 13.201], [-1.932, 2.136, 13.201], [-4.251, 2.848, 13.201], [-3.092, 7.12, 13.201], [2.126, 3.204, 13.201], [-0.193, 3.916, 13.201], [-2.512, 4.628, 13.201], [-1.16, 4.984, 11.131], [0.58, 6.764, 11.131], [-1.739, 7.476, 11.131], [3.478, 3.56, 11.131], [1.16, 4.272, 11.131], [-5.218, 3.916, 11.131], [0.0, 0.0, 11.131], [5.218, 5.34, 11.131], [2.899, 6.052, 11.131], [-3.478, 5.696, 11.131], [1.739, 1.78, 11.131], [-0.58, 2.492, 11.131], [-2.899, 3.204, 11.131], [-1.546, 3.56, 9.061], [0.193, 5.34, 9.061], [-2.126, 6.052, 9.061], [3.092, 2.136, 9.061], [0.773, 2.848, 9.061], [1.932, 7.12, 9.061], [-0.386, 7.832, 9.061], [4.831, 3.916, 9.061], [2.512, 4.628, 9.061], [-3.865, 4.272, 9.061], [-6.184, 4.984, 9.061], [-0.966, 1.068, 9.061], [4.251, 6.408, 9.061], [-1.932, 2.136, 7.0], [-0.193, 3.916, 7.0], [-2.512, 4.628, 7.0], [-4.831, 5.34, 7.0], [0.386, 1.424, 7.0], [1.546, 5.696, 7.0], [-0.773, 6.408, 7.0], [-3.092, 7.12, 7.0], [2.126, 3.204, 7.0], [-4.251, 2.848, 7.0], [0.966, 8.188, 7.0], [6.184, 4.272, 7.0], [3.865, 4.984, 7.0]]}}], "notes_on_the_results": {"notes": ["the sheet is chemically bound, by over 1 J/m², so mixed states may lie in its gap, and the barriers only say where the free sheet's edges would lie"]}, "run_times": ["starting structure from the learned potential PET-MAD, 2 runs (81 to 94 atoms): 43 to 49 s each on 16 vCPUs (AMD EPYC).", "r²SCAN+rVV10 relaxation in our DFT code, 2 runs (81 to 94 atoms): 654 to 775 s each on 16 vCPUs (Intel Xeon).", "r²SCAN+rVV10 single point in our DFT code, 2 runs (81 to 94 atoms): 338 to 374 s each on 60 vCPUs (AMD EPYC).", "r²SCAN+rVV10 single points on the whole and its two parts in our DFT code, 2 runs (81 to 94 atoms): 153 to 157 s each on 16 vCPUs (AMD EPYC)."]}